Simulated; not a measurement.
{"title": "H₂O breaking the last Si–C back bond of (*C)Si(OH)₃, on 4H-SiC(0001), with one H on each top Si atom (after 2 H₂O)", "sort": "cleavage of the last back bond", "process": "chemical etching, by neutral molecules or atoms in a vacuum, with no ions, light or solvent", "equation": "(*C)Si(OH)₃ + H₂O(g) → *CH + Si(OH)₄(g)", "notation": "A star marks an atom that is bound to the rest of the solid, a dot a dangling bond, and (g) one molecule or atom in the gas.", "surface": "4H-SiC(0001), with one H on each top Si atom. On the reacting Si atom, OH took the place of H. The surface had already been through (*C)₃Si(OH) + H₂O(g) → (*C)₂Si(OH)₂ + *CH. Then came (*C)₂Si(OH)₂ + H₂O(g) → (*C)Si(OH)₃ + *CH. Each earlier step gave the lowest such product that a search found, whatever its barrier.", "molecules": ["H₂O, water"], "series": [{"series": "A molecule breaks one of a surface atom's bonds (the etchant: H₂O; the surface: 4H-SiC(0001), with one H on each top Si atom; the site: 1; the bond: to *C (a back bond); the atom's end groups: (OH)₃; the atom's bonds to the solid: 1; the earlier steps: 2 × H₂O)", "what_changes": "the proton's relay", "here": "none"}, {"series": "A molecule breaks one of a surface atom's bonds (the etchant: H₂O; the proton's relay: none; the atom's end groups: (OH)₃; the atom's bonds to the solid: 1; the earlier steps: 2 × H₂O; the kind of bond: one to the solid)", "what_changes": "the surface and its site", "here": "4H-SiC(0001), with one H on each top Si atom; site 1; (*C)Si(OH)₃; bond to *C (a back bond)"}, {"series": "A molecule breaks one of a surface atom's bonds (the etchant: H₂O; the proton's relay: none; the surface: 4H-SiC(0001), with one H on each top Si atom; the site: 1; the atom's end groups at first: (OH); the kind of bond: one to the solid; the earlier steps' gas: H₂O)", "what_changes": "the number of earlier steps on that atom", "here": "2, (*C)Si(OH)₃, bond to *C (a back bond)"}], "method": {"slab": "The slab was cut from the bulk crystal, with 4 bilayers and an H-capped back. The lowest bilayer and its H are held. For this record DFT relaxed all but the 36 held atoms of the slab's 127 (Si₄₈C₄₈H₂₈O₃), in a periodic cell of 10.65 by 10.65 Å at 120° (0.98 nm²) that is 27.5 Å high. The cell's sides and the held atoms' places were set beforehand, with our DFT code, another plane-wave PAW code.", "dft": "Plane-wave PAW DFT in VASP 6.6.1, with a cutoff of 500 eV, the Γ point alone, Gaussian smearing of 0.01 eV and a dipole correction. Each gas is one molecule in a box, at the same cutoff. The PAW datasets are VASP's C_GW_new, H_GW, O_GW_new and Si, whose projectors are applied in real space on slabs. Structures were converged on r²SCAN+rVV10's own forces, to 0.03 eV/Å unless a doubt says otherwise, by our optimiser, in which a learned potential only chooses the next point. Each energy is then a single point from a fresh start, with its total moment held at a whole number. Where a closed shell on a slab had orbitals that polarise easily, or a narrow gap, a start with opposed moments was tried too, and a triplet if that won, if the gap was narrow or, in r²SCAN+rVV10, if one atom had filled and empty levels close together. A molecule with a small gap was tried at other total moments. Other methods began from r²SCAN+rVV10's moments, and on a slab kept an open shell's total. The lowest state is given, and that search can miss a lower one. The values in HSE06-D3(BJ), rev-vdW-DF2 and RPBE are such single points on r²SCAN+rVV10's structures, and not those methods' own minima or saddles. RPBE has no dispersion term, so can put a state that dispersion binds, as it does a large adsorbed molecule, far too high. Short launches in RPBE start each run, seed its spins, and print the charges of r²SCAN+rVV10's orbitals, which they then hold still. Their energies and forces, of which VASP can warn, aren't used. HSE06's exact exchange is on VASP's coarser grid (PRECFOCK = Fast), which by an estimate puts about 1% of such cases off by 0.02 to 0.05 eV, or over 10% of a small value.", "search": "Paths were searched with the potential PET-MAD (PET-MAD-S 1.6, learned from r²SCAN without spin), with D3(BJ) added. From 1 choice of reacting atoms it relaxed 102 poses with the bonds half made, tried to climb from 9 of them to saddles, and drove the bonds from 26 other starts, and found 6 paths, repeats included. 2 of the lowest paths were then tried in DFT. The record gives one that runs downhill from the gas if there is one, and otherwise the lowest, preferring those without side reactions. Each saddle has a negative curvature in DFT, and was followed down on both sides. A lower path, or another reaction altogether, may exist. Any barrier between the gas and the path's start wasn't searched for in DFT. Beside those counts, a second search from 26 new starts, with another learned potential, offered DFT no further path. The lowest product was also sought by a second search, from new starts. Adsorbed forms were then sought again, by 114 relaxations on PET-MAD, this time also keeping those in which a proton passes to a base. DFT relaxed none of the new forms.", "clusters": "A value “on a cluster” is the slab's in HSE06-D3(BJ), plus the named method's less HSE06-D3(BJ)'s on C5H22O4Si5, which is cut from each structure around the reacting atoms, with H on its 14 cut bonds. A gas is its own cluster. Those runs are PySCF's, all-electron and scalar-relativistic (X2C), with density fitting and no counterpoise correction. The functionals are in x2c-TZVPPall with added diffuse functions, and the VV10 and rVV10 terms are evaluated on densities that were converged without them. Whatever the cluster leaves out, such as most of a molecule's binding by dispersion, stays the hybrid's. As a test of the cut, the change from r²SCAN+rVV10 to HSE06-D3(BJ) in the barrier differs by 0.02 eV between cluster and slab, or 1% of that value. In six steps of deposition, ωB97M-V's values on a cluster lay a mean 0.07 eV (6%) from its values on the whole slab in our DFT code, mostly binding more, and 0.19 eV (25%) for one adsorption.", "zero_point_terms": "They are harmonic, from the vibrations of 16 atoms at and around the reacting bonds, with all the others held. DFT's are from central differences of 0.03 Å, which soften the turning of an X–H, so that a free H₂'s or HF's reads up to about 200i cm⁻¹. "}, "known_errors": ["Where 17 saddles from the same search were set against experiments, mostly for small molecules on silicon and metals, r²SCAN+rVV10's energy from the gas was off by 0.38 eV on average (70% of their mean size), and too low in 16. Against seven measured activation energies of eliminations from silanes, halodisilanes and germanes in the gas, r²SCAN+rVV10 with zero-point terms was off by 0.18 eV on average (8%), and missed our mark on the changes between like reactions (0.28 eV off, or about 100% of their mean size). On those molecules ωB97M-V (7%) and CCSD(T) (5%) met our marks. The highest step of one atom's removal didn't predict the measured activation energies of eight whole etches of Si and SiO₂, and missed our mark. Three of those, all by halogens or their atoms, had a stage for which no path to a stable product was found, and the other five were off by 0.8 eV on average (about 80%). These checks, and any counts of repeated searches, are from calculations in our DFT code, another code. The quickest 26 of 28 steps that were searched afresh in both codes had the same sort of outcome, though in one a search found only a part of the path. Their r²SCAN+rVV10 barriers and other energies differed by a mean 0.018 eV (under 2%), and by at most 0.05 eV but for two reaction energies (0.13 and 0.28 eV), whose searches probably found different products. The other 2 weren't compared.", "In a random 44 steps with a whole barrier, a harder search from another seed moved that by a mean 0.04 eV (3%), and lowered no highest saddle by over 0.05 eV, but in two it found only a barrier 0.3 or 0.5 eV (5 or 48%) higher. Of eight with a partial or stray path, it lowered one by 1.05 eV (75% of those barriers' mean). Of 11 with no barrier, it gave a saddle in one. ", "Energies are electronic ones, extrapolated to no smearing, with no zero-point, thermal or entropy terms and no spin–orbit coupling. They hold for this slab and coverage, and the slab's size wasn't varied for this case.", "A lower adsorbed form may still lie nearby. ", "A surface that earlier steps prepared may not be in its lowest form. ", "An earlier step can leave the site far uphill, by up to 4 eV on diamond and SiC and about 1 eV on H-ended (110) faces of Si and Ge. The next step can relieve that strain, which may then be half or more of its reaction energy.", "The earlier steps leave the group in a pit, where its neighbours' new atoms can press on it, and its leaving relieves that strain. "], "reacting_bonds": {"mechanism_searched": "The reacting Si atom gains OH, and the C atom from which it parts gains H.", "site_and_mechanism": "directly", "bonds_to_form": ["Si85–O128", "C82–H129"], "bonds_to_break": ["O128–H129", "Si85–C82"]}, "outcome": "One saddle was found on the path.", "values": [{"quantity": "barrier", "definition": "The energy of the saddle less that of the adsorbed complex. The path itself starts 0.12 eV above the latter, and no barrier between those two was calculated.", "eV": {"r²SCAN+rVV10": 1.54, "HSE06-D3(BJ)": 1.65, "rev-vdW-DF2": 1.49, "RPBE": 1.53, "ωB97M-V on a cluster": 1.63}, "agreement": "The slab's 3 methods with dispersion span 0.16 eV, or 10% of r²SCAN+rVV10's value.", "zero_point_term_to_add_eV": {"r²SCAN+rVV10": 0.01}}, {"quantity": "saddle's energy from the gas", "definition": "The energy of the saddle less that of the reactants apart. It's negative where the saddle lies below the gas's level.", "eV": {"r²SCAN+rVV10": 0.96, "HSE06-D3(BJ)": 1.11, "rev-vdW-DF2": 0.95, "RPBE": 1.32, "ωB97M-V on a cluster": 1.1}, "agreement": "The slab's 3 methods with dispersion agree on the sign, and span 0.16 eV, or 17% of r²SCAN+rVV10's value. RPBE, without dispersion, has the same sign as r²SCAN+rVV10.", "zero_point_term_to_add_eV": {"r²SCAN+rVV10": 0.12}}, {"quantity": "reverse barrier", "definition": "The energy of the saddle less that of the path's end.", "eV": {"r²SCAN+rVV10": 4.41, "HSE06-D3(BJ)": 4.35, "rev-vdW-DF2": 4.21, "RPBE": 4.86, "ωB97M-V on a cluster": 4.42}, "agreement": "The slab's 3 methods with dispersion span 0.20 eV, or 5% of r²SCAN+rVV10's value.", "zero_point_term_to_add_eV": {"r²SCAN+rVV10": 0.06}}, {"quantity": "adsorption energy", "definition": "The energy of the adsorbed complex less that of the reactants apart. It's negative where the gas binds, before it reacts. Only places near the reacting sites were searched.", "eV": {"r²SCAN+rVV10": -0.58, "HSE06-D3(BJ)": -0.54, "rev-vdW-DF2": -0.54, "RPBE": -0.21, "ωB97M-V on a cluster": -0.53}, "agreement": "The slab's 3 methods with dispersion agree on the sign, and span 0.04 eV, or 7% of r²SCAN+rVV10's value. RPBE, without dispersion, has the same sign as r²SCAN+rVV10.", "zero_point_term_to_add_eV": {"r²SCAN+rVV10": 0.11}}, {"quantity": "reaction energy", "definition": "The energy of the products apart less that of the reactants apart. It's negative where the step releases energy. The surface after was relaxed from this path's end, and may not be in its lowest form.", "eV": {"r²SCAN+rVV10": -2.89, "HSE06-D3(BJ)": -2.64, "rev-vdW-DF2": -2.75, "RPBE": -3.67, "ωB97M-V on a cluster": -2.74}, "agreement": "The slab's 3 methods with dispersion agree on the sign, and span 0.25 eV, or 9% of r²SCAN+rVV10's value. RPBE, without dispersion, has the same sign as r²SCAN+rVV10.", "zero_point_term_to_add_eV": {"r²SCAN+rVV10": 0.05}}, {"quantity": "reaction energy before anything leaves", "definition": "The energy of the path's end less that of the reactants apart.", "eV": {"r²SCAN+rVV10": -3.44, "HSE06-D3(BJ)": -3.24, "rev-vdW-DF2": -3.26, "RPBE": -3.53, "ωB97M-V on a cluster": -3.32}, "agreement": "The slab's 3 methods with dispersion agree on the sign, and span 0.20 eV, or 6% of r²SCAN+rVV10's value. RPBE, without dispersion, has the same sign as r²SCAN+rVV10.", "zero_point_term_to_add_eV": {"r²SCAN+rVV10": 0.07}}, {"quantity": "desorption energy of what leaves", "definition": "The energy of the products apart less that of the path's end. It includes the surface's relaxation afterwards, and no barrier to it was searched for.", "eV": {"r²SCAN+rVV10": 0.55, "HSE06-D3(BJ)": 0.6, "rev-vdW-DF2": 0.5, "RPBE": -0.14, "ωB97M-V on a cluster": 0.58}, "agreement": "The slab's 3 methods with dispersion agree on the sign, and span 0.10 eV, or 18% of r²SCAN+rVV10's value. RPBE, without dispersion, has the opposite sign to r²SCAN+rVV10.", "zero_point_term_to_add_eV": {"r²SCAN+rVV10": -0.01}}], "rate_constants": {"about": "log₁₀ of rates in s⁻¹ over one saddle at one site, by harmonic transition-state theory. Each takes its method's energies, and r²SCAN+rVV10's quantum vibrations of the atoms that the zero-point terms cover, with those under 50 cm⁻¹ raised to that. The spread is that of the methods with dispersion. It isn't the whole error, since tunnelling, other paths, anharmonic motion and the other atoms' entropy are left out. None is given where a barrier is too low for the theory, or from a molecule that the method binds by under 3kT. They haven't been checked against measurements, and aren't rates of growth or etching.", "tables": [{"of": "From the gas over the saddle. It's for a free site and an ideal gas at 1 Torr, and holds while adsorbed molecules mostly desorb again. None is given where they would mostly fill the site.", "rates": [{"celsius": 25, "log10_per_second": {"r²SCAN+rVV10": -15.7, "HSE06-D3(BJ)": -18.3, "rev-vdW-DF2": -15.6, "RPBE": -21.9, "ωB97M-V on a cluster": -18.1}, "spread_in_decades": 2.7}, {"celsius": 250, "log10_per_second": {"r²SCAN+rVV10": -8.1, "HSE06-D3(BJ)": -9.5, "rev-vdW-DF2": -8.0, "RPBE": -11.6, "ωB97M-V on a cluster": -9.4}, "spread_in_decades": 1.5}, {"celsius": 600, "log10_per_second": {"r²SCAN+rVV10": -3.9, "HSE06-D3(BJ)": -4.8, "rev-vdW-DF2": -3.9, "RPBE": -6.0, "ωB97M-V on a cluster": -4.7}, "spread_in_decades": 0.9}]}, {"of": "From the adsorbed complex over the saddle. The molecule can desorb instead, so this doesn't rank gases by how readily they react.", "rates": [{"celsius": 25, "log10_per_second": {"r²SCAN+rVV10": -14.0, "HSE06-D3(BJ)": -15.7, "rev-vdW-DF2": -13.1, "RPBE": -13.8, "ωB97M-V on a cluster": -15.5}, "spread_in_decades": 2.6}, {"celsius": 250, "log10_per_second": {"r²SCAN+rVV10": -2.7, "HSE06-D3(BJ)": -3.7, "rev-vdW-DF2": -2.2, "RPBE": null, "ωB97M-V on a cluster": -3.5}, "spread_in_decades": 1.5}, {"celsius": 600, "log10_per_second": {"r²SCAN+rVV10": 3.3, "HSE06-D3(BJ)": 2.7, "rev-vdW-DF2": 3.6, "RPBE": null, "ωB97M-V on a cluster": 2.8}, "spread_in_decades": 0.9}]}, {"of": "Backwards from the path's end over the saddle. The molecule can desorb instead, so this doesn't rank gases by how readily they react.", "rates": [{"celsius": 25, "log10_per_second": {"r²SCAN+rVV10": -64.4, "HSE06-D3(BJ)": -63.6, "rev-vdW-DF2": -61.1, "RPBE": null, "ωB97M-V on a cluster": -64.7}, "spread_in_decades": 3.6}, {"celsius": 250, "log10_per_second": {"r²SCAN+rVV10": -32.1, "HSE06-D3(BJ)": -31.7, "rev-vdW-DF2": -30.3, "RPBE": null, "ωB97M-V on a cluster": -32.3}, "spread_in_decades": 2.0}, {"celsius": 600, "log10_per_second": {"r²SCAN+rVV10": -15.0, "HSE06-D3(BJ)": -14.7, "rev-vdW-DF2": -13.9, "RPBE": null, "ωB97M-V on a cluster": -15.1}, "spread_in_decades": 1.2}]}]}, "notes": ["A separate search over sites and conformers found no product of this equation alone that lies more than 0.05 eV below this path's."], "states": {"about": "All of these are r²SCAN+rVV10's, unless a key names another method. An atom's number is its place in the cell, and a bonded neighbour is any atom within about 1.3 times the sum of the covalent radii, which at a saddle can be a mere contact. Energies count from the surface before the step, with any arriving gas far away. An imaginary wavenumber is from DFT's curvature along a direction that the optimiser's model gave, so its size is roughly a lower limit. Stiff vibrations are the harmonic ones above 1300 cm⁻¹, of the atoms around the reacting bonds alone. A slab's gap and edges are those of the whole thin slab at its k-points, surface states and underside included, so they aren't the material's own. Where a molecule has no bound empty level, its LUMO is a state of its box. The dipole is the whole cell's, and is positive where its positive end is on top. Bader's charges are from VASP's smooth valence density, in basins that critic2 found, and in tests lay up to 0.23 e from those of our DFT code (about 6% of Si's, and 10% of H's). ", "in_order": [{"state": "the surface before the step", "is": "a minimum", "lengths_Å": {"Si85–C82": 1.94}, "stiff_vibrations_per_cm": [2160, 2206, 3826, 3828, 3830], "bonded_neighbours_Å": {"C82": "Si96 1.88, Si94 1.88, Si85 1.94, Si70 2.14", "Si85": "O125 1.63, O122 1.63, O120 1.64, C82 1.94"}, "bader_charges_e": {"C82": -2.66, "Si85": 3.1}, "gap_eV": {"r²SCAN+rVV10": 2.81, "HSE06-D3(BJ)": 3.42}, "band_edges_from_the_vacuum_eV": {"r²SCAN+rVV10": {"highest_filled": -5.64, "lowest_empty": -2.83}, "HSE06-D3(BJ)": {"highest_filled": -6.05, "lowest_empty": -2.63}}, "dipole_e_Å": -0.78}, {"state": "the arriving gas", "is": "a molecule of H₂O", "lengths_Å": {"O128–H129": 0.96}, "stiff_vibrations_per_cm": [1629, 3778, 3882], "bonded_neighbours_Å": {"O128": "H129 0.96, H130 0.96", "H129": "O128 0.96"}, "bader_charges_e": {"O128": -1.25, "H129": 0.62}, "homo_lumo_gap_eV": {"r²SCAN+rVV10": 7.19, "HSE06-D3(BJ)": 7.95}}, {"state": "the adsorbed complex", "is": "a minimum off the path, the lowest that was found with the gas whole, which may lie at another site", "energy_eV": -0.58, "lengths_Å": {"O128–H129": 0.97, "O128–H124": 1.71, "H129–O120": 2.12}, "stiff_vibrations_per_cm": [1628, 2151, 2240, 3236, 3673, 3783, 3800, 3830], "bonded_neighbours_Å": {"O120": "H121 0.96, Si85 1.66", "H124": "O122 0.99", "O128": "H130 0.97, H129 0.97", "H129": "O128 0.97"}, "bader_charges_e": {"O120": -1.47, "H124": 0.68, "O128": -1.27, "H129": 0.66, "sum over the atoms from the gas": 0.02}, "gap_eV": {"r²SCAN+rVV10": 2.81, "HSE06-D3(BJ)": 3.42}, "dipole_e_Å": -0.84}, {"state": "the path's start", "is": "a minimum", "energy_eV": -0.46, "lengths_Å": {"Si85–O128": 3.42, "C82–H129": 4.7, "O128–H129": 0.97, "Si85–C82": 1.95}}, {"state": "the saddle", "is": "a saddle", "energy_eV": 0.96, "lengths_Å": {"Si85–O128": 2.01, "C82–H129": 3.07, "O128–H129": 0.98, "Si85–C82": 2.59}, "angles_deg": {"H129–O128–Si85": 111, "C82–Si85–O128": 88, "O128–H129–C82": 90, "Si85–C82–H129": 52}, "stiff_vibrations_per_cm": [1597, 2206, 2244, 3425, 3692, 3761, 3782, 3799], "bonded_neighbours_Å": {"C82": "Si96 1.85, Si94 1.85, Si70 2.07", "Si85": "O125 1.63, O122 1.65, O120 1.66, O128 2.01", "O128": "H130 0.97, H129 0.98, Si85 2.01", "H129": "O128 0.98"}, "bader_charges_e": {"C82": -2.44, "Si85": 2.93, "O128": -1.34, "H129": 0.65}, "gap_eV": {"r²SCAN+rVV10": 2.69, "HSE06-D3(BJ)": 3.29}, "dipole_e_Å": -0.78}, {"state": "the path's end", "is": "a minimum", "energy_eV": -3.44, "lengths_Å": {"Si85–O128": 1.65, "C82–H129": 1.08, "O128–H129": 2.52, "Si85–C82": 4.48}, "stiff_vibrations_per_cm": [2159, 2198, 3185, 3759, 3830, 3838, 3864], "bonded_neighbours_Å": {"C82": "H129 1.08, Si96 1.85, Si94 1.86, Si70 1.88", "Si85": "O120 1.62, O125 1.62, O122 1.63, O128 1.65", "O128": "H130 0.97, Si85 1.65", "H129": "C82 1.08"}, "bader_charges_e": {"C82": -2.09, "Si85": 3.23, "O128": -1.47, "H129": 0.02}, "gap_eV": {"r²SCAN+rVV10": 2.8, "HSE06-D3(BJ)": 3.41}, "dipole_e_Å": -0.9}, {"state": "the surface after the step", "is": "a minimum", "lengths_Å": {"C82–H129": 1.08}, "stiff_vibrations_per_cm": [2173, 2180, 3186], "bonded_neighbours_Å": {"C82": "H129 1.08, Si94 1.86, Si96 1.86, Si70 1.89", "H129": "C82 1.08"}, "bader_charges_e": {"C82": -2.11, "H129": 0.03}, "gap_eV": {"r²SCAN+rVV10": 2.79, "HSE06-D3(BJ)": 3.4}, "band_edges_from_the_vacuum_eV": {"r²SCAN+rVV10": {"highest_filled": -6.03, "lowest_empty": -3.24}, "HSE06-D3(BJ)": {"highest_filled": -6.41, "lowest_empty": -3.01}}, "dipole_e_Å": -0.98}, {"state": "the leaving gas", "is": "a molecule of SiH₄O₄", "lengths_Å": {"Si85–O128": 1.63}, "stiff_vibrations_per_cm": [3853, 3857, 3865, 3866], "bonded_neighbours_Å": {"Si85": "O128 1.63, O120 1.63, O122 1.63, O125 1.63", "O128": "H130 0.96, Si85 1.63"}, "bader_charges_e": {"Si85": 3.23, "O128": -1.45}, "homo_lumo_gap_eV": {"r²SCAN+rVV10": 7.22, "HSE06-D3(BJ)": 7.96}}]}, "structures": {"about": "Positions in Å of the reacting groups and the atoms that hold them, with the vacuum along +z. The minima and saddles are r²SCAN+rVV10's. The slab is periodic in its plane, so two bonded atoms may be printed a cell apart.", "the path's start": "Si70 7.12 3.10 12.92; C82 7.02 2.96 15.07; Si85 7.34 3.52 16.91; Si94 5.16 3.01 15.28; Si96 8.01 1.38 15.27; O120 6.71 2.46 17.99; H121 7.03 1.55 17.97; O122 6.63 4.92 17.42; H124 5.73 4.84 17.74; O125 8.91 3.79 17.16; H127 9.12 4.37 17.93; O128 8.85 5.70 19.07; H129 7.96 5.80 18.69; H130 8.70 5.46 19.99", "the saddle": "Si70 7.11 3.10 12.95; C82 7.04 2.96 15.01; Si85 7.28 3.39 17.55; Si94 5.21 3.03 15.31; Si96 8.01 1.42 15.29; O120 6.43 2.00 17.86; H121 7.00 1.22 17.93; O122 6.25 4.43 18.32; H124 5.50 3.96 18.69; O125 8.71 2.98 18.23; H127 9.51 3.41 17.92; O128 8.17 5.13 17.12; H129 7.67 5.62 16.43; H130 8.02 5.65 17.92", "the path's end": "Si70 7.10 3.07 12.77; C82 7.03 2.95 14.65; Si85 7.88 4.05 18.91; Si94 5.29 3.05 15.28; Si96 7.99 1.49 15.27; O120 6.76 2.90 19.15; H121 6.94 2.03 18.80; O122 7.59 5.25 19.96; H124 7.29 5.02 20.84; O125 9.33 3.32 19.04; H127 10.09 3.77 18.67; O128 7.83 4.78 17.44; H129 7.52 3.80 15.13; H130 7.31 5.59 17.44"}, "notes_on_the_results": {"doubts": ["It ends on a hexagonally stacked bilayer, which is one of this polytype's two sorts of terrace."]}, "run_times": ["relaxations with the learned potential PET-MAD and D3(BJ), 2 runs (121 to 127 atoms): 88 to 562 s each on 8 vCPUs (AMD EPYC).", "search for the lowest product with the learned potential PET-MAD and D3(BJ), 3 runs (124 to 130 atoms): 365 to 1,323 s each on 16 vCPUs (AMD EPYC).", "search for the step's paths with the learned potential PET-MAD and D3(BJ) (130 atoms): 6,806 s on 16 vCPUs (Intel Xeon).", "starts for a second search with the learned potential PET-MAD and D3(BJ) (130 atoms): 277 s on 8 vCPUs (Intel Xeon).", "searches for saddles and their ends with a learned potential, and not DFT (130 atoms): 123 s on one shared H100.", "first guesses at the step's saddles with the learned potential PET-MAD and D3(BJ) (130 atoms): 396 s on 16 vCPUs (AMD EPYC).", "relaxations with a learned potential, and not DFT (121 atoms): 25 s on one shared H100.", "checks of the proposed structures with the learned potential PET-MAD and D3(BJ) (130 atoms): 74 s on 8 vCPUs (AMD EPYC).", "search for adsorbed complexes with the learned potential PET-MAD and D3(BJ) (130 atoms): 1,350 s on 16 vCPUs (AMD EPYC).", "single points of a molecule or a capped cluster in HSE06-D3(BJ), ωB97M-V, r²SCAN+rVV10, in a triple-zeta basis, in PySCF, 4 runs (33 to 36 atoms): 341 to 441 s each on 16 vCPUs (AMD EPYC).", "single points of a molecule or a capped cluster in HSE06-D3(BJ), ωB97M-V, r²SCAN+rVV10, in a triple-zeta basis, in PySCF, 3 runs (3 to 27 atoms): 12 to 218 s each on 8 vCPUs (AMD EPYC)."]}